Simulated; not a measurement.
{"formula": "CaMnSe2", "space_group": "P-3m1", "property": "refractive index and optical absorption", "method": {"name": "r²SCAN by independent particles, moved to HSE06's gap, without excitons, local fields, phonons or spin–orbit coupling", "program": "dft", "known_error": "We have no test on magnets, and in our tests on 54 other crystals with direct gaps over 1.2 eV, it missed the refractive index measured below the gap by 3% on average."}, "notes": ["In a magnet one shift for all transitions is crude, and those within an ion's own shell, which colour many such crystals, are missing.", "The onsets share the error of HSE06's gap. In our tests on eight chalcogenides of divalent manganese, HSE06 missed the measured gap by 0.3 eV on average, and was about 1 eV too narrow in the one oxide.", "The remaining notes are on the crystal's structure and ground state.", "r²SCAN can choose the wrong magnetic order, or give one to a crystal that really has none."], "caution": "Some of these results are doubtful; see the notes after them.", "values": {"refractive_index_at_long_wavelengths": 2.49, "electronic_permittivity": 6.18, "refractive_index_at_589_nm": 2.65, "refractive_index_at_589_nm_by_polarisation": {"across c": 2.65, "along c": 2.66}, "birefringence_at_long_wavelengths": 0.021, "birefringence_at_589_nm": 0.02, "abbe_number": 11, "onset_of_direct_absorption_at_1_per_μm_eV": 3.0, "onset_above_band_gap_eV": 0.38, "onset_of_direct_absorption_at_10_per_μm_eV": 3.27, "direct_absorption_at_589_nm_per_μm": 0, "efficiency_of_an_ideal_solar_cell_0.5_μm_thick_by_direct_absorption_percent": 4.5}, "structure": {"cell": {"a": 3.976, "c": 6.758}, "sites": [["Ca", "1a", 0, 0, 0], ["Mn", "1b", 0, 0, 0.5], ["Se", "2d", "1/3", "2/3", 0.2729]], "relaxed_in": "r²SCAN", "starting_structure": "a calculated one from the Alexandria database"}, "ground_state": {"method": "r²SCAN", "program": "dft", "energy_above_hull_meV_per_atom": 86, "magnetic_order": "antiferromagnetic"}, "notes_on_the_results": {"notes": ["Every transition is moved up by 0.80 eV, which makes the least direct gap 2.80 eV, as in HSE06. The band gap in HSE06 is 2.62 eV, and without phonons nothing is absorbed between the two.", "The transition across r²SCAN's least direct gap is forbidden or nearly so: its Kane energy 2|p|²/m is under 0.01 eV. The first transition at that point whose mean Kane energy is 1 eV or more lies 1.52 eV higher.", "Some polarisation reaches 1 per μm at 2.96 eV, and at 3.07 eV all of them do, a spread of 0.12 eV. By axis, it is first reached at 3.00 eV across c and 3.01 eV along c.", "Up to 10 eV, the mean ε₂, smoothed by 0.1 eV, has a peak of 9.7 at 6.6 eV.", "Sunlight (AM1.5G) offers 4.8 mA/cm² above the band gap of 2.62 eV, of which a film 500 nm thick on a mirror, with no reflection at its front, absorbs 2.1 by direct transitions. With only the radiative loss of a perfect absorber with that gap, a film's efficiency would be 4.5%.", "The order of its spins splits polarisations that the given structure makes alike, so the spread of the onsets is unsure, and the birefringence may owe something to that order.", "The remaining notes are on the crystal's structure and ground state.", "Another structure of this formula, one from the Materials Project in space group R-3m, lies 27 meV per atom below the crystal.", "A non-collinear magnetic order, of which none was calculated, is likely to be lower.", "Without a U, the gap in r²SCAN of a compound with moments on an open d shell can be several times too narrow."]}, "run_times": {"this_property": ["HSE06 single point with band energies (16 atoms, 3×3×3 k-mesh, bands at 8 k-points, spin-polarised): 1.8 min on 16 vCPUs (AMD EPYC).", "r²SCAN single point with independent-particle optics (16 atoms, 144 k-points, 223 bands, k·p interpolation between the k-points, spin-polarised): 2.4 min on 16 vCPUs (AMD EPYC).", "r²SCAN single point with independent-particle optics (16 atoms, 144 k-points, 1 k-point for the optics, 68 empty bands, spin-polarised): 42 s on 16 vCPUs (AMD EPYC).", "Together these used 78 vCPU-minutes."]}}